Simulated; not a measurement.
{"material": "amorphous SiO₂/largely crystalline HfO₂ with an oxide layer of 75% P and 25% Po", "family": "dipole layers between amorphous silica and largely crystalline hafnia", "design": {"dopant": "P", "codopant": "Po", "share": 25}, "added_cations_1e14_per_cm2": {"P": 5.44, "Po": 1.81}, "method": "Learned potentials made this structure. NEP89 quenched the two films, and PET-MAD relaxed them, and then, with every mass set to 25 u, melted the middle of the stack at 5000 K, held it at 3200 K for 4.5 ps, cooled it to 1400 K in 9 ps and then to 100 K, and relaxed it. r²SCAN at 500 eV (PAW, Γ point, dipole correction) then relaxed it for up to 12 steps, towards 0.12 eV/Å. Atoms tagged 0 stayed where the potentials put them, and those tagged 2 moved as one body. The undoped stacks' and crystalline oxides' values were calculated beforehand in the DFT code, with the same PAW files. A threshold shift is the vacuum step of a blank, which is the same stack with a layer of HfO₂, less this stack's. In trials with P alone, no chain of bonds joined the silica to the hafnia in 3 of 16 cells. The shift of such a cell is that of two separate faces with the oxide between them, and not of a bonded gate stack.", "check_against_measurements": "This method missed its check: for six elements, differences between mean shifts were 0.32 V off, where 0.25 was allowed and predicting no change gives 0.44. That supports a large change's direction, and not its size. The other quantities are unchecked. No measured shift was compared for P. No measured shift was compared for Po.", "limits": "There is no silicon channel, gate metal or fixed charge, and the layer was put at the interface by hand. The potentials have no explicit long-range electrostatics. PET-MAD's energies favour large dipoles more than r²SCAN's do, so it probably exaggerates differences between layers. The slab's free faces can set its gap. The melt's height is fixed by an assumed volume for each oxide, which the added thickness mostly repeats.", "note": "This is one small glass. Its step scatters from glass to glass by 0.6 to 1.2 V, depending on the layer, so only the mean of many is a prediction. A state's shares are as the DFT code divides it among the atoms, and another division would give other shares.", "zero_of_the_shifts": "The blank only adds HfO₂ to HfO₂, which should shift nothing, yet its vacuum step lies 0.26 ± 0.05 V from that of the stack with no layer, for an unknown cause. So the zero of these shifts is unsure by about that much, and those from the blank were mostly more negative than the measured ones.", "threshold_shift_of_all_cells_V": {"mean": -1.216, "standard_error": 0.086, "cells": 121, "mean_from_the_stack_with_no_layer": -0.967}, "r2SCAN": {"vacuum_step_hafnia_less_silica_eV": 0.024, "slab_gap_eV": 2.461, "highest_filled_state_shares": {"Si": 0.0, "O": 0.95, "Hf": 0.05, "Po": 0.0, "P": 0.0}, "lowest_empty_state_shares": {"Si": 0.01, "O": 0.46, "Hf": 0.0, "Po": 0.5, "P": 0.03}, "threshold_shift_V": -1.856, "largest_force_left_eV_per_angstrom": 0.636, "dopants": {"P": {"effective_coordination_number": 3.94, "oxygen_bond_angstrom": 1.538, "share_of_its_oxygens_on_Si": 0.04, "share_of_its_oxygens_on_Hf": 0.79}, "Po": {"effective_coordination_number": 2.98, "oxygen_bond_angstrom": 1.999, "share_of_its_oxygens_on_Si": 0.33, "share_of_its_oxygens_on_Hf": 0.33}}, "Si_O_Si_bridges": 46, "oxygens_on_one_Si": 4, "O_O_bonds": 0}, "structure_from_the_learned_potentials": {"cell_angstrom": [10.5, 10.5, 30.0], "elements": "Si O O O O Si O Si O O O O O O O O Si O O O O Si Si O Si Si Si Si O O O O O O O O O Si O O O Si Si O O O Si O Si Si Si Si O O Si O O O O O O O Si Si O O Si Si O Si O O Hf O O O Hf O O Hf O Hf Hf Hf O O O Hf Hf Hf O O O O O O O O O O O Hf O Hf Hf O O O Hf Hf O Hf O Hf O O O O O Hf Hf O O O O O Hf O O O O Hf Hf O Hf O O O O O O O Hf Hf Po O P O O P P P O O O Po O O O O O O O O O P O O P O O", "tags": "111110011001101000000000011101110111111111001001100110110110101100000001212111111121211212121212122122221121111111212222212221112212211122221222111111111111111111111111111", "positions_angstrom": [[1.644, 9.49, 11.276], [7.551, 6.08, 14.495], [7.572, 0.427, 13.447], [2.29, 7.979, 11.106], [4.08, 0.334, 10.133], [8.188, 0.898, 6.708], [1.486, 5.811, 5.059], [3.455, 1.164, 11.362], [10.455, 6.908, 10.852], [5.612, 6.841, 7.056], [10.018, 4.666, 8.319], [8.246, 3.482, 9.888], [9.672, 5.066, 13.305], [2.063, 1.444, 7.679], [8.751, 8.967, 10.291], [3.98, 1.221, 5.731], [5.26, 0.381, 6.301], [0.76, 6.857, 7.375], [5.217, 0.581, 7.902], [10.128, 4.132, 5.812], [8.543, 2.496, 7.035], [6.962, 6.324, 7.854], [1.515, 7.2, 5.968], [6.756, 0.891, 5.896], [4.861, 9.972, 9.01], [1.539, 6.542, 10.876], [9.544, 2.584, 10.327], [8.212, 1.825, 13.056], [9.312, 0.175, 5.734], [2.642, 2.571, 11.091], [7.585, 5.369, 11.755], [1.987, 5.27, 11.842], [3.102, 7.544, 6.182], [0.193, 9.267, 11.961], [4.728, 1.638, 12.285], [2.559, 0.042, 12.148], [6.253, 9.428, 9.665], [10.332, 3.767, 13.974], [1.507, 10.279, 9.855], [10.267, 1.62, 9.21], [6.641, 5.537, 9.246], [5.538, 3.074, 12.322], [1.259, 4.335, 5.773], [4.125, 8.691, 8.317], [1.838, 5.83, 9.466], [7.865, 5.227, 6.989], [2.407, 1.551, 6.049], [8.711, 7.53, 12.61], [8.316, 6.002, 13.094], [0.943, 5.465, 8.196], [9.067, 4.085, 7.068], [7.738, 9.15, 9.035], [5.784, 3.681, 10.848], [0.387, 9.993, 7.598], [9.593, 8.179, 11.432], [9.285, 2.546, 14.094], [1.448, 0.438, 5.353], [9.02, 1.748, 11.621], [6.966, 2.893, 13.019], [7.754, 7.709, 8.287], [0.226, 3.62, 10.754], [8.077, 10.421, 8.053], [7.118, 4.548, 10.435], [1.565, 3.691, 11.624], [0.643, 8.482, 5.416], [5.111, 9.277, 5.977], [0.287, 9.986, 5.975], [4.492, 8.036, 6.86], [2.027, 2.975, 5.315], [0.948, 0.635, 8.6], [1.867, 4.512, 7.276], [1.165, 3.225, 13.143], [8.416, 9.633, 23.402], [10.331, 10.082, 16.701], [4.535, 9.626, 24.888], [2.992, 0.87, 19.405], [9.867, 1.018, 20.657], [3.308, 9.52, 21.237], [6.004, 6.556, 19.932], [7.523, 7.499, 16.025], [0.378, 8.311, 18.842], [0.736, 8.159, 16.828], [0.581, 0.872, 24.499], [4.604, 9.566, 17.026], [7.301, 0.884, 23.119], [7.989, 4.999, 19.339], [4.114, 7.805, 13.632], [5.833, 0.879, 24.513], [9.809, 8.001, 20.692], [3.173, 6.117, 23.408], [4.436, 7.732, 16.121], [1.726, 9.619, 24.927], [8.911, 6.167, 21.333], [4.536, 6.121, 24.89], [3.39, 6.244, 21.339], [1.728, 6.117, 24.927], [9.414, 7.682, 16.192], [6.981, 6.133, 24.941], [1.731, 2.618, 24.926], [5.997, 9.349, 21.168], [4.586, 4.377, 22.925], [0.584, 7.87, 24.504], [4.582, 0.874, 22.927], [0.583, 4.37, 24.502], [2.3, 2.807, 19.557], [3.865, 3.24, 18.123], [4.538, 2.629, 24.882], [4.914, 3.158, 15.816], [9.542, 4.228, 20.841], [2.067, 9.546, 19.42], [2.505, 9.328, 17.425], [4.546, 0.73, 20.782], [3.529, 2.517, 21.158], [4.673, 7.945, 20.766], [9.828, 0.884, 22.915], [0.687, 2.776, 20.812], [9.833, 7.878, 22.92], [4.586, 7.869, 22.93], [9.786, 9.633, 24.873], [5.832, 4.379, 24.515], [8.419, 6.133, 23.408], [9.325, 2.873, 19.257], [7.304, 7.881, 23.122], [6.981, 2.63, 24.935], [6.978, 9.631, 24.932], [8.592, 9.685, 21.097], [8.292, 3.408, 17.794], [4.808, 1.094, 17.272], [2.055, 0.869, 23.111], [9.787, 6.128, 24.881], [0.591, 9.846, 20.834], [8.417, 2.634, 23.404], [3.172, 9.62, 23.41], [0.875, 6.429, 20.76], [6.966, 9.761, 19.405], [0.562, 0.95, 18.682], [9.83, 4.381, 22.919], [2.059, 7.868, 23.118], [7.303, 4.386, 23.124], [2.055, 4.369, 23.113], [8.552, 2.59, 21.4], [9.789, 2.629, 24.875], [5.834, 7.877, 24.517], [3.171, 2.621, 23.404], [3.334, 3.847, 14.707], [4.747, 10.361, 15.057], [0.507, 4.679, 16.848], [2.068, 7.868, 15.171], [6.352, 3.011, 17.734], [9.885, 0.621, 17.689], [7.256, 6.359, 19.076], [2.298, 6.22, 20.237], [8.834, 0.173, 18.786], [6.631, 9.104, 17.394], [0.701, 4.194, 15.32], [5.728, 9.709, 13.485], [2.828, 7.469, 19.462], [9.236, 1.793, 16.934], [1.12, 3.593, 17.684], [2.383, 4.896, 19.547], [8.154, 7.626, 19.319], [6.92, 6.256, 17.581], [6.915, 8.664, 14.602], [1.101, 6.054, 17.02], [4.735, 9.261, 19.084], [3.5, 7.39, 14.945], [3.435, 5.79, 15.089], [9.466, 4.758, 16.916], [4.95, 2.588, 17.312], [6.208, 1.031, 19.759], [4.568, 4.112, 13.132]]}, "structure_after_r2SCAN": {"cell_angstrom": [10.5, 10.5, 30.0], "elements": "Si O O O O Si O Si O O O O O O O O Si O O O O Si Si O Si Si Si Si O O O O O O O O O Si O O O Si Si O O O Si O Si Si Si Si O O Si O O O O O O O Si Si O O Si Si O Si O O Hf O O O Hf O O Hf O Hf Hf Hf O O O Hf Hf Hf O O O O O O O O O O O Hf O Hf Hf O O O Hf Hf O Hf O Hf O O O O O Hf Hf O O O O O Hf O O O O Hf Hf O Hf O O O O O O O Hf Hf Po O P O O P P P O O O Po O O O O O O O O O P O O P O O", "tags": "111110011001101000000000011101110111111111001001100110110110101100000001212111111121211212121212122122221121111111212222212221112212211122221222111111111111111111111111111", "positions_angstrom": [[1.699, 9.505, 11.269], [7.871, 6.048, 14.537], [7.849, 0.486, 13.557], [2.355, 7.993, 11.104], [4.048, 0.296, 10.104], [8.188, 0.898, 6.708], [1.486, 5.811, 5.059], [3.57, 1.129, 11.389], [10.524, 6.932, 10.826], [5.612, 6.841, 7.056], [10.018, 4.666, 8.319], [8.32, 3.505, 9.964], [9.823, 5.102, 13.045], [2.063, 1.444, 7.679], [8.794, 8.986, 10.262], [3.98, 1.221, 5.731], [5.26, 0.381, 6.301], [0.76, 6.857, 7.375], [5.217, 0.581, 7.902], [10.128, 4.132, 5.812], [8.543, 2.496, 7.035], [6.962, 6.324, 7.854], [1.515, 7.2, 5.968], [6.756, 0.891, 5.896], [4.861, 9.972, 9.01], [1.612, 6.549, 10.861], [9.651, 2.629, 10.359], [8.393, 1.916, 13.149], [9.312, 0.175, 5.734], [2.816, 2.562, 11.109], [7.589, 5.419, 11.77], [2.099, 5.278, 11.796], [3.102, 7.544, 6.182], [0.247, 9.279, 11.95], [4.934, 1.471, 12.211], [2.61, 0.045, 12.15], [6.262, 9.43, 9.657], [10.494, 3.896, 13.872], [1.513, 10.27, 9.842], [10.268, 1.615, 9.213], [6.67, 5.511, 9.247], [5.621, 2.963, 12.372], [1.259, 4.335, 5.773], [4.125, 8.691, 8.317], [1.869, 5.858, 9.431], [7.865, 5.227, 6.989], [2.407, 1.551, 6.049], [8.743, 7.564, 12.552], [8.441, 6.018, 13.046], [0.943, 5.465, 8.196], [9.067, 4.085, 7.068], [7.746, 9.152, 9.034], [5.838, 3.675, 10.929], [0.387, 9.993, 7.598], [9.656, 8.202, 11.394], [9.413, 2.728, 14.186], [1.448, 0.438, 5.353], [9.215, 1.857, 11.72], [7.071, 2.876, 13.05], [7.754, 7.709, 8.287], [0.416, 3.61, 10.663], [8.077, 10.421, 8.053], [7.147, 4.549, 10.475], [1.723, 3.683, 11.602], [0.643, 8.482, 5.416], [5.111, 9.277, 5.977], [0.287, 9.986, 5.975], [4.492, 8.036, 6.86], [2.027, 2.975, 5.315], [0.948, 0.635, 8.6], [1.867, 4.512, 7.276], [1.267, 3.2, 13.088], [9.04, 9.261, 23.529], [10.937, 9.911, 16.845], [5.159, 9.254, 25.015], [3.621, 0.505, 19.57], [10.546, 0.684, 20.837], [3.921, 9.14, 21.383], [6.573, 6.293, 19.987], [8.038, 7.378, 16.163], [0.981, 8.034, 18.938], [1.284, 7.987, 16.932], [1.206, 0.5, 24.626], [5.157, 9.35, 17.205], [7.925, 0.512, 23.246], [8.483, 4.69, 19.465], [4.739, 7.605, 13.783], [6.457, 0.507, 24.639], [10.411, 7.629, 20.821], [3.797, 5.745, 23.535], [5.106, 7.531, 16.255], [2.35, 9.247, 25.053], [9.529, 5.819, 21.439], [5.16, 5.749, 25.016], [3.985, 5.826, 21.42], [2.352, 5.745, 25.054], [9.942, 7.502, 16.309], [7.605, 5.761, 25.067], [2.355, 2.246, 25.052], [6.607, 9.012, 21.288], [5.21, 4.005, 23.051], [1.208, 7.498, 24.63], [5.206, 0.502, 23.054], [1.207, 3.998, 24.629], [2.971, 2.412, 19.805], [4.47, 2.934, 18.361], [5.163, 2.257, 25.008], [5.132, 2.831, 15.931], [10.188, 3.899, 20.976], [2.711, 9.177, 19.576], [3.109, 9.078, 17.559], [5.211, 0.329, 20.917], [4.196, 2.162, 21.312], [5.266, 7.587, 20.913], [10.452, 0.512, 23.042], [1.333, 2.396, 21.013], [10.457, 7.506, 23.046], [5.21, 7.497, 23.057], [10.41, 9.261, 25.0], [6.456, 4.007, 24.641], [9.043, 5.761, 23.535], [10.089, 2.786, 19.302], [7.928, 7.509, 23.249], [7.606, 2.258, 25.061], [7.602, 9.259, 25.058], [9.217, 9.309, 21.211], [8.861, 3.208, 17.931], [5.46, 0.848, 17.436], [2.679, 0.497, 23.238], [10.411, 5.756, 25.008], [1.241, 9.526, 20.953], [9.041, 2.262, 23.53], [3.796, 9.248, 23.536], [1.49, 6.136, 20.888], [7.635, 9.448, 19.569], [1.185, 0.802, 18.799], [10.454, 4.009, 23.045], [2.683, 7.496, 23.245], [7.927, 4.014, 23.25], [2.679, 3.997, 23.24], [9.205, 2.229, 21.481], [10.413, 2.257, 25.002], [6.458, 7.505, 24.644], [3.795, 2.249, 23.531], [3.549, 3.72, 15.002], [5.171, 10.138, 15.212], [0.997, 4.605, 16.692], [2.701, 7.605, 15.334], [6.904, 2.864, 17.609], [10.496, 0.445, 17.847], [7.83, 6.064, 19.15], [2.885, 5.855, 20.328], [9.483, -0.046, 18.963], [7.226, 8.834, 17.583], [0.914, 4.593, 15.07], [6.233, 9.537, 13.692], [3.446, 7.092, 19.553], [9.781, 1.571, 17.083], [1.879, 3.429, 17.062], [2.818, 4.524, 19.625], [8.775, 7.284, 19.427], [7.528, 5.986, 17.652], [7.551, 8.72, 14.83], [1.584, 5.924, 17.131], [5.285, 8.974, 19.253], [4.143, 7.168, 15.101], [4.188, 5.568, 15.238], [9.999, 4.534, 17.026], [5.48, 2.346, 17.414], [6.85, 0.706, 19.883], [4.534, 3.777, 13.256]]}, "run_times": ["melt and quench of 2 cells with the learned potential PET-MAD, 64 runs (171 atoms): 2,550 to 6,141 s each on 4 vCPUs (AMD EPYC, Intel Xeon).", "r²SCAN relaxation, 126 runs (171 atoms): 370 to 3,231 s each on 16 vCPUs (AMD EPYC, Intel Xeon).", "HSE06 single point, 4 runs (171 atoms): 713 to 1,000 s each on 16 vCPUs (AMD EPYC)."]}